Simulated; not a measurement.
{"material": "amorphous Fe₈₅P₁₅", "nominal_atomic_percent": {"Fe": 85.0, "P": 15.0}, "how_its_cells_were_made": "The learned potential PET-OMat-S 1.0 cooled 4 melts of about 100 atoms (starting temperature 1600 to 1800 K) at 18 to 58 K/ps, with its pressure corrected to DFT's, to 45% of their starting temperature, and then to 300 K in a few ps. VASP, in r²SCAN at one k-point, with collinear spin from a ferromagnetic start, then relaxed each glass's atoms and volume at 0 K. So fast a quench leaves more disorder than a real glass has, and the composition may really crystallise or unmix.", "cell": "Number 1 of 4. One cell's values scatter about the glass's.", "atoms_in_the_cell": {"Fe": 88, "P": 16}, "structure": {"method": "A learned potential's quench, relaxed in r²SCAN by VASP.", "cubic_cell_side_angstrom": 10.742, "positions_angstrom": {"Fe": [[9.59, 5.24, 7.81], [0.55, 10.18, 8.65], [10.52, 8.79, 2.67], [6.07, 10.31, 4.87], [4.61, 9.89, 6.84], [0.45, 5.32, 5.55], [5.88, 1.69, 3.57], [1.51, 6.53, 3.09], [8.56, 4.64, 2.37], [6.0, 3.01, 7.53], [2.08, 4.65, 7.38], [3.89, 7.36, 2.32], [1.61, 10.63, 2.12], [4.34, 3.03, 1.39], [2.91, 4.07, 10.21], [7.55, 1.57, 5.47], [6.45, 8.44, 3.38], [6.24, 10.57, 2.05], [1.27, 2.32, 8.48], [10.14, 9.43, 0.16], [0.61, 5.4, 9.56], [0.49, 4.85, 1.46], [4.95, 0.79, 8.82], [4.8, 5.31, 8.4], [10.14, 9.02, 6.81], [6.74, 0.27, 7.4], [4.2, 9.87, 0.55], [5.96, 4.08, 2.73], [4.41, 8.36, 4.99], [7.74, 7.03, 8.2], [5.32, 3.22, 9.93], [1.82, 2.6, 1.7], [8.78, 0.63, 1.19], [3.68, 7.6, 7.53], [3.29, 9.66, 8.9], [3.78, 0.94, 2.32], [8.9, 4.32, 5.09], [4.57, 5.62, 4.09], [9.14, 6.8, 6.11], [0.94, 6.97, 7.35], [8.09, 7.9, 10.47], [9.13, 5.56, 10.42], [0.41, 7.8, 4.99], [3.79, 2.91, 3.97], [2.68, 6.77, 5.43], [4.0, 7.66, 10.18], [2.98, 4.71, 2.33], [3.31, 0.15, 4.73], [8.73, 8.47, 4.38], [2.25, 8.84, 3.8], [4.79, 1.62, 6.02], [6.36, 3.6, 5.04], [8.42, 2.48, 3.37], [9.68, 3.01, 9.23], [4.6, 5.55, 0.58], [2.11, 9.18, 6.41], [9.8, 2.91, 1.21], [2.89, 1.41, 10.23], [5.83, 8.9, 8.87], [7.39, 1.82, 9.3], [2.8, 0.72, 7.42], [4.25, 4.27, 6.14], [8.33, 0.05, 3.58], [1.49, 8.03, 9.56], [10.21, 2.01, 5.18], [7.39, 6.19, 4.37], [7.06, 5.29, 6.64], [0.2, 3.71, 3.55], [9.89, 6.22, 3.63], [2.27, 6.25, 0.54], [0.26, 10.25, 4.52], [0.39, 1.08, 0.11], [6.94, 5.38, 0.69], [7.11, 10.31, 10.41], [10.59, 7.08, 0.88], [6.98, 2.25, 1.42], [9.37, 0.86, 7.33], [1.94, 8.4, 1.34], [10.43, 1.18, 2.76], [7.28, 4.61, 8.9], [6.78, 8.33, 6.33], [5.98, 8.08, 0.94], [8.42, 9.5, 8.45], [8.32, 3.07, 7.14], [8.3, 7.05, 2.07], [3.67, 2.87, 8.09], [2.05, 2.59, 5.91], [9.98, 7.54, 8.97]], "P": [[2.41, 4.64, 4.61], [8.13, 9.25, 1.74], [10.65, 3.4, 6.95], [6.04, 6.36, 2.48], [5.19, 6.5, 6.15], [2.7, 6.13, 8.99], [8.01, 3.54, 10.73], [6.15, 6.68, 9.8], [4.41, 9.58, 3.02], [1.81, 10.09, 10.61], [0.83, 3.25, 10.51], [0.77, 0.44, 6.55], [8.25, 10.15, 5.88], [5.3, 1.17, 0.33], [1.72, 1.58, 3.76], [9.34, 0.58, 9.61]]}}, "density": {"method": "The volume that VASP's r²SCAN gave after the learned potential's quench.", "known_error": "Against 31 measured amorphous metals it was 3% high on average, and its root-mean-square error in a change was 9%.", "g_per_cm3": 7.25}}